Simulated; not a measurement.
{"formula": "Nd4V5Si4O22", "space_group": "P-1", "property": "a calculation that gave no result", "of": {"calculation": "a fit to the energies of spin orders", "settings": {"transition": "Curie"}}, "method": {"name": "a fit to the energies of spin orders, for the crystal as relaxed in r²SCAN+U (U = 1 eV on V)", "program": "Our DFT code for the ground state"}, "notes": ["The remaining notes are on the crystal's structure and ground state.", "Nd is calculated as trivalent, with its 4f electrons held in the core, so their moment and levels are left out. Its PAW file is pslibrary's, regenerated with an added f projector that was set by agreement with VASP.", "In our tests on oxides, the gap in r²SCAN with a U missed measured ones by 0.5 eV on average, and was about as often too wide as too narrow.", "r²SCAN+U can choose the wrong magnetic order, or give one to a crystal that really has none.", "With a U, an order of the d orbitals can distort a crystal far more than it really does."], "caution": "The crystal's structure or ground state is in some doubt; see the notes after the results.", "structure": {"cell": {"a": 5.614, "b": 7.236, "c": 11.041, "alpha": 80.16, "beta": 89.72, "gamma": 67.55}, "sites": [["Nd", "2i", 0.1332, 0.7125, 0.2568], ["Nd", "2i", 0.4152, 0.145, 0.251], ["V", "1a", 0, 0, 0], ["V", "1b", 0, 0, 0.5], ["V", "1c", 0, 0.5, 0], ["V", "1d", 0.5, 0, 0], ["V", "1e", 0.5, 0.5, 0], ["Si", "2i", 0.2011, 0.5921, 0.7293], ["Si", "2i", 0.3669, 0.2754, 0.5428], ["O", "2i", 0.0137, 0.4511, 0.1835], ["O", "2i", 0.0624, 0.8229, 0.6604], ["O", "2i", 0.1503, 0.7001, 0.0143], ["O", "2i", 0.2165, 0.1209, 0.5835], ["O", "2i", 0.2383, 0.0448, 0.868], ["O", "2i", 0.2466, 0.4367, 0.6348], ["O", "2i", 0.2723, 0.9557, 0.1297], ["O", "2i", 0.3233, 0.3747, 0.4009], ["O", "2i", 0.3298, 0.8441, 0.408], ["O", "2i", 0.3607, 0.2863, 0.0221], ["O", "2i", 0.4649, 0.548, 0.8079]], "relaxed_in": "r²SCAN+U (U = 1 eV on V)", "starting_structure": "a measured one from the Crystallography Open Database"}, "ground_state": {"method": "r²SCAN+U", "program": "our DFT code", "energy_above_hull_meV_per_atom": 0, "magnetic_order_without_4f_moments": "ferromagnetic", "kind_of_order_is_decided_in_this_method": false}, "notes_on_the_results": {"notes": ["The calculation in r²SCAN+U (U = 1 eV on V) gave no ordering temperature. The couplings were to be fitted to the energies of collinear orders. 12 runs were made, in cells of up to 70 atoms, of which 4 are left out, for moments that changed their sizes or directions. The k-meshes have 30 points. That leaves too few to fix the couplings, so there are no values. Spins that turn over or change size with their order don't follow a Heisenberg model.", "The remaining notes are on the crystal's structure and ground state.", "The crystal's relaxation began in space group C2/m with 35 atoms in the primitive cell, and didn't keep that symmetry.", "The magnetic order is undecided, since the lowest states are too close to rank with confidence."]}, "run_times": {"this_calculation": ["Our DFT code, r²SCAN+U single point, 12 runs (70 atoms, 30 k-points, spin-polarised): 2.2 to 11 min each on 16 vCPUs (AMD EPYC), summing to 54 min."]}}